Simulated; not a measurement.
{"formula": "Sc2Nb4Ga3C3", "space_group": "C2/c", "property": "relaxed structure and formation energy", "method": {"name": "r²SCAN", "program": "dft", "known_error": "On alloys and other crystals with few anions or none in our tests, it missed measured formation enthalpies by 0.05 eV per atom and volumes by 1.5% on average. Its competing phases and elements may have used any of our builds. Put on one zero, their energies agreed within 0.13 meV per atom in nine of ten, but about one magnetic run in fifty ended in another state."}, "notes": ["A learned potential took the relaxation's first steps, and DFT finished it. No distortion of lower symmetry was looked for, except any that an order of spins or orbitals brings, so the crystal may be unstable against one.", "The hull is built from a list of measured and predicted phases of these elements, in the same method. Most of those were relaxed by a learned potential and then loosely by DFT, which in a few left the potential's cell as it was.", "In our tests the cohesive energies of 22 transition metals missed by 0.4 eV per atom on average, and a compound carries its elements' errors in proportion.", "The states at the Fermi level are averaged over about 0.1 eV.", "A label such as Nb1 counts that element's sites, in the structure's order.", "Our list of phases has no other structure of this formula, so none was compared."], "structure": {"cell": {"a": 9.571, "b": 5.518, "c": 14.131, "beta": 103.34}, "sites": [["Sc", "8f", 0.0452, 0.0801, 0.8988], ["Nb", "8f", 0.1118, 0.4082, 0.0835], ["Nb", "8f", 0.2258, 0.4202, 0.4165], ["Ga", "4e", 0, 0.4818, 0.25], ["Ga", "8f", 0.2172, 0.132, 0.2517], ["C", "4c", 0.25, 0.25, 0], ["C", "8f", 0.0844, 0.2531, 0.4999]], "relaxed_in": "r²SCAN", "before_relaxation": {"source": "a calculated one from the Open Quantum Materials Database", "space_group": "C2/c", "cell": {"a": 9.603, "b": 5.54, "c": 14.215, "beta": 103.25}, "sites": [["Sc", "8f", 0.046, 0.0805, 0.8995], ["Nb", "8f", 0.1116, 0.4087, 0.0838], ["Nb", "8f", 0.2255, 0.4201, 0.4163], ["Ga", "4e", 0, 0.4898, 0.25], ["Ga", "8f", 0.2132, 0.1284, 0.2516], ["C", "4c", 0.25, 0.25, 0], ["C", "8f", 0.0841, 0.2522, 0.5]]}}, "values": {"formation_energy_eV_per_atom": -0.694, "energy_above_hull_meV_per_atom": 0, "cohesive_energy_eV_per_atom": 6.12, "band_gap_eV": 0.0, "states_at_fermi_level_per_eV_per_atom": 0.55, "unenhanced_sommerfeld_coefficient_mJ_per_K2_per_mol_of_atoms": 1.3, "density_g_per_cm3": 6.46, "volume_Å3_per_atom": 15.13, "magnetic_order": "none", "dimensions_of_bonding": 3, "is_polar": false, "nearest_neighbours_Å": {"Nb–C": 2.15, "Sc–C": 2.31, "Nb–Ga": 2.8}, "neighbours": {"Sc": "3 C (2 at 2.31 and 1 at 2.34 Å), 8 Nb (4 at 3.12, 2 at 3.23 and 2 at 3.24 Å), 3 Ga (1 at 3.12, 1 at 3.16 and 1 at 3.17 Å) and 1 Sc at 3.29 Å", "Nb1 and Nb2": "3 C at 2.15 to 2.19 Å, 3 Ga at 2.80 to 2.83 Å, 5 Nb at 2.97 to 3.23 Å and 4 Sc at 3.12 to 3.24 Å", "Ga1 and Ga2": "4 Nb at 2.80 to 2.83 Å, 4 Ga at 2.83 to 2.84 Å and 2 Sc at 3.12 to 3.17 Å", "C1 and C2": "4 Nb at 2.15 to 2.19 Å and 2 Sc at 2.31 to 2.34 Å [CNb₄Sc₂ octahedron, angles 85 to 96°]"}, "lowest_mixture_of_other_formulas": [{"formula": "ScNb4C4", "space_group": "I4/m", "share_of_atoms": 0.441, "formation_energy_eV_per_atom": -0.745, "structure_is_from": "Alexandria"}, {"formula": "Sc3Ga5", "space_group": "Pnma", "share_of_atoms": 0.314, "formation_energy_eV_per_atom": -0.655, "structure_is_from": "the Materials Project"}, {"formula": "Nb3GaC", "space_group": "Cmcm", "share_of_atoms": 0.147, "formation_energy_eV_per_atom": -0.582, "structure_is_from": "OQMD"}, {"formula": "Nb2GaC", "space_group": "P6_3/mmc", "share_of_atoms": 0.098, "formation_energy_eV_per_atom": -0.604, "structure_is_from": "the Materials Project"}], "energy_above_that_mixture_meV_per_atom": -15}, "notes_on_the_results": {"notes": ["Through its 3 C, Sc shares edges with 1 Sc and 2 Nb, and corners with 1 Sc (Sc–C–Sc 180°) and 8 Nb. Through its 3 C, each Nb shares edges with 1 Sc and 2 Nb, and corners with 4 Sc and 5 Nb (Nb–C–Nb 93 to 180°). That count leaves out Ga.", "The formation energy is relative to hcp Sc (ferromagnetic in r²SCAN, unlike the real metal; the moments lower that metal by about 40 meV per Sc atom), bcc Nb, α-Ga and graphite.", "The relaxed crystal is itself among the listed phases, one from OQMD.", "No lower state came from starting with parallel spins."]}, "run_times": {"relaxation_and_ground_state": ["The learned potential PET-MAD, first guess at the structure, which DFT may not use (24 atoms): 11 s on 4 vCPUs (Intel Xeon).", "r²SCAN single point, 5 runs (24 atoms): from 8 s (98 k-points, light settings) to 16 s (243 k-points) on 16 vCPUs (AMD EPYC), summing to 63 s.", "r²SCAN relaxation (24 atoms, 120 k-points, 6 steps): 40 s on 16 vCPUs (Intel Xeon).", "r²SCAN single point with band energies (24 atoms, 144 k-points, bands at 164 k-points): 48 s on 16 vCPUs (Intel Xeon).", "Together these used 41 vCPU-minutes."]}}